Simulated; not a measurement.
{"subject": "Diffusion of one Ru adatom on Ir(111) with a quarter monolayer of O", "series": ["Adatoms on Ir(111) with a quarter monolayer of O, in which the adatom changes", "Ru adatoms on Ir(111), with a quarter monolayer of an adsorbate, in which the adsorbate changes"], "substrate": "The cell has Ir₆₄O₄ and one adatom, in 10.84 × 10.84 Å at 60°, and is 23.4 Å high. It was cut from the fcc crystal (a = 3.834 Å in r²SCAN+rVV10), with close-packed rows along x, and its lowest 32 atoms are held. The added element's arrangement is a chosen model, p(2×2) and begun in the fcc hollows, and wasn't compared with others, such as mixed, clustered or misfitted ones. The clean slab was relaxed in each semilocal method, also from one random shake, which found nothing lower by over 0.02 eV. No other reconstruction was tried, whatever the real face does.", "method": {"r²SCAN+rVV10": "Plane-wave PAW in the DFT code, with a cutoff of 570 eV (the middle of a smooth one), 3 × 3 k-points centred on Γ, Gaussian smearing of 0.15 eV extrapolated to zero, and a dipole correction. Spin is collinear, with a free moment. Each site and saddle is converged to 0.03 eV/Å on DFT's own forces, and each saddle's DFT curvature along its path is negative or nearly zero, unless a doubt says otherwise. Forces had an SCF tolerance of 1e-6 eV an atom, which is looser than the default. Each energy had the default, and the program's search for lower electronic states.", "PBEsol": "Converged in the same way at its own lattice constant (-0.1%), with a cutoff of 510 eV. Its points began at r²SCAN+rVV10's, and it had no search of its own for other sites or paths.", "RPBE": "Converged in the same way at its own lattice constant (+1.4%), with a cutoff of 510 eV. r²SCAN+rVV10's points didn't give its barriers, so it had a search of its own, from those paths.", "search": "The learned potential PET-MAD-S v1.6.0 and then PET-OMAD-S v1.0.0, corrected to this case's 142 r²SCAN+rVV10 points, proposed the structures. From 10 unlike places it found 34 sites and traced 204 paths between sites. Exchange with the surface's atoms isn't covered. Every energy here is DFT's, but which sites a saddle joins, and the stability of each point in other directions, rest on that corrected potential.", "left_out": "The energies have no zero-point or thermal part, and no spin–orbit coupling. The cell is neutral, and the surface has no defects but those named."}, "known_errors": ["No measurement on a strained, capped, alloyed or partly covered metal was compared. Against 87 measured barriers on flat faces, mostly of metals, r²SCAN+rVV10's median error is 26% (0.08 eV), more often too high than too low, which misses our mark of 20%. Between cases that share an adatom or a substrate and differ by over 0.1 eV, it has the right order in 169 of 186 pairs, with a mean error of 47% of the mean difference. The measurements have errors too, and those of different laboratories sometimes differ severalfold. On the 67 that all three have, the median errors are 25% in r²SCAN+rVV10, 26% in PBEsol and 19% in RPBE.", "Against 26 measured adsorption energies of metal atoms, nearly all on metals, r²SCAN+rVV10's median error is 26% (0.53 eV; always guessing the measured median gives 15%), and it binds too strongly in 21. That misses our mark of 10%.", "A harder search from other starts, begun on another potential, was made for 24 random cases of this sort. It changed none of 31 barriers by over 0.03 eV, and 2 more had a value in only one of the searches. Rearranged structures are only met by chance, and it met one over 0.1 eV below the usual search's lowest in 1 of those cases. In one its lowest site was 1.6 eV (20%) higher.", "In 15 random cases on flat metals, two more layers with a finer k-mesh and more vacuum changed barriers by a mean of 0.01 eV (2% of their mean size) and at most 0.03 eV, and adsorption energies by a mean of 0.04 eV (1% or less of their mean size) and at most 0.14 eV. In 1 case the larger cell gave no barrier. In one more the two cells' lowest sites were unlike structures, 2.8 eV apart.", "In 11 random cases on flat metals, a wider cell changed barriers by a mean of 0.01 eV (3% of their mean size) and at most 0.07 eV, and adsorption energies by a mean of 0.04 eV (1% of their mean size) and at most 0.11 eV. In one more the two cells' lowest sites were unlike structures, 1.1 eV apart."], "meanings": "An adsorption energy is from the clean slab and the free atom, and is negative where the atom binds. A barrier for hopping is the highest saddle on the lowest route that was found from the adatom's lowest site to a copy of it, less that site's energy. A structure counts as rearranged, and not as a site, if an atom of the slab has left its place, or if the adatom lies over 2 Å below where it would touch the slab from above (by covalent radii). The capping O isn't counted in that height, so a site may lie between the caps or under them. At a site the O may have moved to the next hollow, but not off the slab.", "doubts": ["Some of these results are doubtful; see the notes after them."], "energies_eV": {"barrier for hopping, in the easiest direction": {"r²SCAN+rVV10": 1.055, "PBEsol": 1.062, "RPBE": 1.548}, "adsorption energy": {"r²SCAN+rVV10": -5.341, "PBEsol": -6.431, "RPBE": -5.28}, "adsorption energy in the rearranged structure": {"r²SCAN+rVV10": -5.907}}, "agreement_between_methods": ["The barrier for hopping spans 0.493 eV among these 3 methods, or 40% of their mean size.", "The adsorption energy spans 1.151 eV among these 3 methods, or 20% of their mean size.", "They agree on the sign of each energy that more than one of them gives."], "routes_in_r²SCAN+rVV10": {"barrier for hopping, in the easiest direction": "Routes of this height span the whole plane. On the corrected potential one of them has 15 moves, of 0.2, 0.1, 1.5, 0.0, 0.2, 0.8, 0.0, 0.8, 0.0, 0.8, 0.2, 0.0, 1.5, 0.1 and 0.2 Å, and advances by (-5.4, 0.0) Å. A move of under 0.3 Å is the surface's own rearrangement, such as a dimer's flip. At its highest saddle it is mostly the surface's atoms that move."}, "sites_and_saddles_in_r²SCAN+rVV10": {"lowest site": {"nearest_neighbours_A": "3 O at 1.79, 3 Ir at 2.64", "height_over_the_clean_slab's_outermost_atom_A": 0.89, "most_displaced_atom_of_the_slab": "O, by 1.60 Å, with its neighbours 1 Ru at 1.79, 1 Ir at 2.02 Å", "adatom's_Bader_charge_e": 1.43, "adatom's_Hirshfeld_moment_muB": 0.0, "change_in_the_work_function_eV": -0.22, "atoms_around_the_adatom_A": "Ru 0.00 0.00 0.00; O 0.00 -1.79 -0.01; O -1.55 0.90 -0.01; O 1.55 0.90 -0.01; Ir 0.00 -1.70 -2.02; Ir 1.47 0.85 -2.02; Ir -1.47 0.85 -2.02; Ir 0.00 3.13 -2.17; Ir 2.71 -1.56 -2.17; Ir -2.71 -1.56 -2.17"}, "saddle of the hop": {"energy_over_the_lowest_site_eV": 1.055, "nearest_neighbours_A": "2 O at 1.78, 1 Ir at 2.52, 1 Ir at 2.54, 1 Ir at 2.55", "height_over_the_clean_slab's_outermost_atom_A": 0.76, "most_displaced_atom_of_the_slab": "O, by 1.65 Å, with its neighbours 1 Ru at 1.78, 1 Ir at 2.06 Å", "adatom's_Bader_charge_e": 1.11, "adatom's_Hirshfeld_moment_muB": 0.0, "change_in_the_work_function_eV": -0.24, "adatom's_rough_share_of_the_motion_along_the_path": 0.0, "atoms_around_the_adatom_A": "Ru 0.00 0.00 0.00; O -1.62 0.71 0.14; O 1.67 0.60 0.13; Ir -1.44 0.76 -1.92; Ir 1.50 0.76 -1.91; Ir 0.01 -1.75 -1.85; O 0.81 -2.93 -0.46; Ir 0.03 3.04 -2.03; Ir -2.68 -1.66 -2.04; Ir 2.77 -1.64 -2.05; Ir 0.03 -0.10 -4.11"}, "other site 1": {"energy_over_the_lowest_site_eV": 0.99, "nearest_neighbours_A": "1 O at 1.76, 2 Ir at 2.50, 1 Ir at 2.79", "height_over_the_clean_slab's_outermost_atom_A": 0.89, "most_displaced_atom_of_the_slab": "O, by 1.82 Å, with its neighbours 1 Ru at 1.76 Å", "adatom's_Bader_charge_e": 0.79, "adatom's_Hirshfeld_moment_muB": 1.59, "cell's_moment_muB": 1.94, "change_in_the_work_function_eV": -0.58, "atoms_around_the_adatom_A": "Ru 0.00 0.00 0.00; O 1.53 0.88 0.01; Ir -1.16 0.88 -2.04; Ir 0.18 -1.45 -2.04; Ir 1.62 0.94 -2.07; O -2.60 1.74 -0.82; O 0.21 -3.12 -0.82; Ir -2.53 -1.46 -2.14; Ir 0.22 3.25 -2.16; Ir 2.92 -1.44 -2.16"}, "rearranged structure": {"energy_over_the_lowest_site_eV": -0.566, "nearest_neighbours_A": "1 O at 1.66, 1 O at 1.78, 1 Ir at 2.49, 1 Ir at 2.51", "height_over_the_clean_slab's_outermost_atom_A": 0.85, "most_displaced_atom_of_the_slab": "O, by 2.53 Å, with its neighbours 1 Ru at 1.66 Å", "adatom's_Bader_charge_e": 1.25, "adatom's_Hirshfeld_moment_muB": 0.0, "change_in_the_work_function_eV": 0.14, "atoms_around_the_adatom_A": "Ru 0.00 0.00 0.00; O 1.04 0.59 1.15; O -1.54 -0.89 0.00; Ir 0.99 -0.99 -2.06; Ir -0.36 1.40 -2.05; Ir -1.77 -1.03 -2.04; Ir 2.37 1.36 -2.11; Ir -3.09 1.36 -2.05; Ir -0.36 -3.39 -2.11"}}, "in_the_other_searches": {"RPBE": {"lowest site": {"nearest_neighbours_A": "3 O at 1.81, 3 Ir at 2.67", "size_of_the_adatom's_moment_muB": 0.0}, "saddle of the easiest hop": {"nearest_neighbours_A": "1 O at 1.81, 1 Ir at 2.40, 1 Ir at 2.60", "size_of_the_adatom's_moment_muB": 0.6}}}, "clean_surface": {"work_function_eV": {"r²SCAN+rVV10": 5.73, "PBEsol": 5.71, "RPBE": 5.51}, "top_layer's_d_band_centre_from_the_Fermi_level_eV": {"r²SCAN+rVV10": {"Ir": -2.46}}}, "free_atom": {"moment_muB": {"r²SCAN+rVV10": 4.0, "PBEsol": 4.0, "RPBE": 4.0}}, "notes_on_the_results": {"doubts": ["The search in r²SCAN+rVV10 stopped at its limit of paths or time, with rival routes untraced, so a barrier may be too high, and the direction that is called the easiest is only the easiest that was found.", "r²SCAN+rVV10 converged on a lower minimum than the one given, which the search's last paths don't include, so it may have missed a lower site.", "The search met a structure in which the atom has gone beneath the surface, or displaced or reacted with its atoms, and which is 0.57 eV lower in r²SCAN+rVV10 and 0.59 eV lower in RPBE. So any barriers are those of a metastable adatom, and the barrier to that structure, which wasn't calculated, may be lower.", "In r²SCAN+rVV10 and RPBE a path between sites that is lower than the hop leads down into a rearranged structure, on the corrected potential. It wasn't counted as a hop, so the atom may well sink or react before it hops, and no rates are given."]}, "run_times": ["r²SCAN+rVV10 relaxation of a bulk metal in the DFT code (1 atoms): 12 s on 8 vCPUs (AMD EPYC).", "r²SCAN+rVV10 relaxation of a clean slab (68 atoms): 649 s on 16 vCPUs (AMD EPYC).", "search for sites and paths on the learned potential PET-MAD-S v1.6.0 (69 atoms): 255 s on 8 vCPUs (AMD EPYC).", "r²SCAN+rVV10 single points that steer the search in the DFT code, 36 runs (69 atoms): 233 to 1,296 s each on 16 vCPUs (AMD EPYC, AMD EPYC 9755, Intel Xeon, Intel Xeon 6975P-C, Intel Xeon Platinum 8488C).", "search for sites and paths on the learned potential PET-OMAD-S v1.0.0, corrected to the DFT points so far (69 atoms): 3,188 s on 8 vCPUs (Intel Xeon).", "search for sites and paths on the learned potential PET-OMAD-S v1.0.0, corrected to the DFT points so far, 10 runs (69 atoms): 1,070 to 8,924 s each on 16 vCPUs (AMD EPYC, Intel Xeon).", "r²SCAN+rVV10 points that settle a minimum, and its search for lower states, in the DFT code, 6 runs (69 atoms): 1,359 to 3,233 s each on 16 vCPUs (AMD EPYC, AMD EPYC 9755, Intel Xeon, Intel Xeon 6975P-C).", "r²SCAN+rVV10 points that settle a saddle, and its search for lower states, in the DFT code, 12 runs (69 atoms): 1,329 to 3,637 s each on 16 vCPUs (AMD EPYC, Intel Xeon, Intel Xeon 6975P-C).", "r²SCAN+rVV10 single point of a clean slab, with the search for lower states, in the DFT code (68 atoms): 1,748 s on 16 vCPUs (Intel Xeon).", "r²SCAN+rVV10 states of a free atom in the DFT code (1 atoms): 60 s on 8 vCPUs (AMD EPYC).", "PBEsol relaxation of a bulk metal in the DFT code (1 atoms): 8 s on 8 vCPUs (AMD EPYC).", "PBEsol relaxation of a clean slab, 2 runs (68 atoms): 68 to 329 s each on 16 vCPUs (AMD EPYC, Intel Xeon).", "PBEsol single point of a clean slab, with the search for lower states, in the DFT code (68 atoms): 764 s on 16 vCPUs (Intel Xeon).", "PBEsol states of a free atom in the DFT code (1 atoms): 14 s on 8 vCPUs (AMD EPYC).", "PBEsol points that settle a minimum, and its search for lower states, in the DFT code (69 atoms): 1,748 s on 16 vCPUs (Intel Xeon).", "PBEsol points that settle a saddle, and its search for lower states, in the DFT code, 3 runs (69 atoms): 606 to 951 s each on 16 vCPUs (AMD EPYC, Intel Xeon).", "RPBE relaxation of a bulk metal in the DFT code (1 atoms): 9 s on 8 vCPUs (AMD EPYC).", "RPBE relaxation of a clean slab, 2 runs (68 atoms): 43 to 528 s each on 16 vCPUs (Intel Xeon, Intel Xeon 6975P-C).", "RPBE single point of a clean slab, with the search for lower states, in the DFT code (68 atoms): 287 s on 16 vCPUs (AMD EPYC).", "RPBE states of a free atom in the DFT code (1 atoms): 18 s on 8 vCPUs (AMD EPYC).", "RPBE points that settle a minimum, and its search for lower states, in the DFT code, 2 runs (69 atoms): 1,035 to 1,346 s each on 16 vCPUs (AMD EPYC 9755, Intel Xeon).", "RPBE points that settle a saddle, and its search for lower states, in the DFT code, 6 runs (69 atoms): 667 to 1,712 s each on 16 vCPUs (AMD EPYC 9755, Intel Xeon, Intel Xeon 6975P-C, Intel Xeon Platinum 8375C).", "RPBE single points that steer the search in the DFT code, 20 runs (69 atoms): 166 to 807 s each on 16 vCPUs (AMD EPYC, AMD EPYC 9755, Intel Xeon, Intel Xeon 6975P-C, Intel Xeon Platinum 8259CL).", "search for sites and paths on the learned potential PET-OMat-S v1.0.0, corrected to the DFT points so far, 4 runs (69 atoms): 1,825 to 4,896 s each on 16 vCPUs (AMD EPYC)."]}